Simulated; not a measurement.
{"formula": "Mg6Pt", "space_group": "Cmcm", "property": "Bader charges", "method": {"name": "r²SCAN, with Bader's analysis of the density", "program": "our DFT code", "known_error": "In our tests on over 100 crystals, our DFT code's and VASP's mean charges of an element differed by 0.01 e in the median, and by about 0.3 e at most, in perchlorates, where our DFT code's match a calculation with all the electrons."}, "notes": ["A Bader charge is not an oxidation state: in a salt it's usually smaller, and in an alloy it also counts how the atoms share the space.", "Our own script averages the atoms' charges, and gives any maximum of the density on a bond between two like atoms of a non-metal or metalloid to those atoms.", "Electrons between the atoms, as in an electride, count as an atom's unless the density has a maximum there.", "The values leave out spin–orbit coupling."], "caution": "Some of these results are doubtful; see the notes after them.", "structure": {"cell": {"a": 8.378, "b": 7.353, "c": 9.285}, "sites": [["Mg", "8e", 0.1736, 0, 0], ["Mg", "8f", 0, 0.3373, 0.0875], ["Mg", "8g", 0.1838, 0.7115, 0.25], ["Pt", "4c", 0, 0.0343, 0.25]], "relaxed_in": "r²SCAN", "starting_structure": "a calculated one from the Alexandria database"}, "values": {"mean_charges_e": {"Mg": null, "Pt": -5.49}, "mean_basin_volumes_Å3": {"Mg": 11.0, "Pt": 63.1}, "electrons_outside_the_atoms_per_formula_unit": null}, "ground_state": {"method": "r²SCAN", "program": "our DFT code", "energy_above_hull_meV_per_atom": 7, "magnetic_order": "none"}, "notes_on_the_results": {"notes": ["The density has maxima away from the nuclei, whose 1.36 electrons per formula unit belong to no atom.", "Some are so faint that a small change of the density could remove them. Mg has +1.14 e with them and about +0.92 without, so its charge is not settled.", "The basins leave out 10% of the cell, where the density is under 0.001 electrons per bohr³ or belongs to no atom."]}, "run_times": {"this_property": ["Our DFT code, r²SCAN single point with Bader charges (14 atoms, 360 k-points): 22 s on 16 vCPUs (AMD EPYC)."]}}